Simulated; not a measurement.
{"case": "In in place of Si at the interface of NiSi₂(111) on Si(111), type B", "method": "The results below are calculated by density functional theory, and not measured. Each follows the name of its functional. The learned potential PET-MAD relaxed 152 starting structures. From its lowest and displacements of the best, r²SCAN in our DFT code (PAW, 500 eV, Gaussian smearing of 0.1 eV) relaxed 17 to 0.02 eV/Å on a shifted 3×3 k-mesh, and gave the listed sites' values on 6×6. The slab has a dipole correction. Its two ends are held, at the distance that PET-MAD's relaxation or else the clean cell gave, unless r²SCAN's stress across it was over 0.3 GPa and so reset that. HSE06, also in our DFT code, ran on the whole cell at r²SCAN's structures. Its value is its difference from r²SCAN on 4×4, added to r²SCAN's. Taking that on 3×3 instead moves the energies and shifts that are given by up to 0.03 eV. For 3 of HSE06's sites our DFT code warned that a state with a gap or unpaired electrons might lie lower, which wasn't pursued. Band edges are the bulk crystal's in the same functional, placed in the cell by the potential at its atoms. For the lower density, only each region's lowest site, and any undistorted rival of a distorted one, were relaxed again by r²SCAN in a wider cell, with spin where they had it and values on 3×3. The meshes leave a change of under about 0.03 eV between the densities unresolved. A site has spin only where a moment is given. Nothing has spin–orbit coupling.", "check_against_measurements": "This method failed its check against measurements: r²SCAN missed 14 segregation and partition energies at silicides and germanides by 0.46 eV (root mean square), against 0.28 eV for guessing zero, though nearly all of those rest on one study each and about half weren't at equilibrium. Its shifts at the lowest site missed 22 measured changes in the effective barrier, mostly at unknown densities of dopant, by 0.26 eV, against 0.29 eV for guessing no change, and had the right sign for only 11 of the 15 that were 0.1 eV or more. No measurement tested the segregation energy from the semiconductor's interior, which site is lowest, the barriers themselves, or any value in HSE06 or at the lower density.", "numerical_checks": "In 24 cases at contacts, r²SCAN single points in VASP came within 0.08 eV of our DFT code's for one segregation energy each and any shift, and a finer k-mesh moved those by up to 0.04 eV. A longer search found no lower site for that energy but for a form of Se in Si that only a dense sheet can take. A slab thinner by a fifth moved four dopants' energies at one contact by up to 0.07 eV from the semiconductor's interior and 0.13 eV from the metal's.", "limits": "This is one ordered interface at 0 K, with one dopant atom in each cell. It has no steps, dislocations, vacancies, clusters or second phases, which can dominate a real sample, and nothing tests whether so much of the dopant would dissolve.", "interface": "Calculated figures here are r²SCAN's, unless another method is named. NiSi₂ (fluorite type, space group Fm-3m, with a = 5.39 Å before straining) is laid with its (111) face on Si(111), and its [−1 0 1] direction along the semiconductor's [1 0 −1]. The semiconductor has r²SCAN's own lattice, and the contact is strained to fit it, by +1.1% both along that direction and across it. That leaves it under a mean tension of 2.2 GPa, which a relaxed film lacks. That stress lowers a dopant's energy inside the contact by about 0.07 eV for each 5 Å³ that it adds, and does the opposite for one that shrinks the crystal. The Si ends in a plane of 4 Si. The next plane has 4 Si, and the one over it 4 Ni. The bonds from the semiconductor to the contact, up to 1.2 times the sum of the covalent radii, are 4 Si–Si of 2.36 Å. In type B the silicide is turned by 180° about the normal. Each Ni atom at the interface has seven Si neighbours. The slab has 29 Å of the semiconductor under 14 Å of the contact. The contact's far face is held on the strained crystal's sites, and is bare. Hydrogen closes every bond of the semiconductor's far face. The learned potential PET-MAD searched over where each crystal ends and how the two lie, with single atoms of Ni and Si added or removed, and r²SCAN relaxed 3 of its lowest structures. The lowest with no twin inside the Si was taken. Short anneals with that potential then found no lower arrangement of the same atoms. The search may have missed a lower structure, and kept only abrupt ones, so any mixing or further reaction of the two crystals is left out. The structure wasn't compared with a measured one.", "definitions": "The segregation energy is that of the cell with In on the lowest site found at the interface, less that with it on the lowest found in one side's interior, both in place of Si. It is negative where the dopant prefers the interface, which reaches from about 4.5 Å under the boundary to 3.4 Å over it. The boundary is the height at which Si, below, meets NiSi₂. The energies in sites count from that lowest site at the interface. Every cell is neutral and has one dopant, so in an interior too the dopants form a sheet. Its carriers can pass to the other side, 1 to 2 nm away, so that reference isn't a bulk crystal's at a set Fermi level. The shift is the doped cell's barrier for electrons less the clean cell's, from the electrostatic potential at the deep atoms of each side, so that it includes any band bending in the first 1 to 2 nm. The barrier for holes changes by as much the other way. A barrier lies between the Fermi level and a band edge of bulk Si, and is negative where the Fermi level is in that band. In was also tried in place of Ni or as an interstitial, with DFT only where the potential put that near the lowest. Sites that replace different atoms are compared at the chemical potentials that the crystals Si and NiSi₂ set.", "warnings": ["Some of these results are doubtful; see the notes after them."], "dopant_density_in_1e14_per_cm2": 1.95, "segregation_energy_eV": {"from the interior of Si": {"r2SCAN": -0.81, "HSE06": -1.02}, "from the interior of NiSi₂": {"r2SCAN": -0.1, "HSE06": 0.0}}, "electron_barrier_shift_eV": {"r2SCAN": 0.03, "HSE06": 0.07}, "lowest_site_at_the_interface": {"relaxed_in": "r2SCAN", "place": "the first atomic layer of NiSi₂", "sort": "in place of Si", "height_over_the_boundary_A": 0.9, "neighbours": "4 Si at 2.49 to 2.83 Å and 3 Ni at 2.59 to 2.60 Å", "replaces_atom": 79}, "partition_energy_eV": {"inside NiSi₂ less inside Si": {"r2SCAN": -0.7, "HSE06": -1.02}}, "barriers_eV": {"r2SCAN": {"clean": {"for electrons": 0.69, "for holes": 0.09}, "doped": {"for electrons": 0.72, "for holes": 0.06}}, "HSE06": {"clean": {"for electrons": 0.87, "for holes": 0.28}, "doped": {"for electrons": 0.94, "for holes": 0.21}}}, "at_a_lower_density_in_r2SCAN": {"dopant_density_in_1e14_per_cm2": 0.49, "segregation_energy_eV": {"from the interior of Si": -0.89, "from the interior of NiSi₂": -0.01}, "electron_barrier_shift_eV": 0.01, "neighbours_at_the_interface": "4 Si at 2.48 to 2.80 Å and 3 Ni at 2.60 Å"}, "sites": [{"relaxed_in": "r2SCAN", "place": "the interior of Si", "sort": "in place of Si", "height_over_the_boundary_A": -14.6, "neighbours": "4 Si at 2.51 to 2.54 Å", "replaces_atom": 36, "counts_as_the_interface": false, "energy_eV": {"r2SCAN": 0.81, "HSE06": 1.02}}, {"relaxed_in": "r2SCAN", "place": "the sixth atomic layer of Si", "sort": "in place of Si", "height_over_the_boundary_A": -8.3, "neighbours": "4 Si at 2.51 to 2.54 Å", "replaces_atom": 40, "counts_as_the_interface": false, "energy_eV": {"r2SCAN": 0.81}}, {"relaxed_in": "r2SCAN", "place": "the third atomic layer of Si", "sort": "in place of Si", "height_over_the_boundary_A": -4.3, "neighbours": "4 Si at 2.52 to 2.54 Å", "replaces_atom": 43, "counts_as_the_interface": true, "energy_eV": {"r2SCAN": 0.79, "HSE06": 0.99}, "electron_barrier_shift_eV": {"r2SCAN": -0.08, "HSE06": 0.0}}, {"relaxed_in": "r2SCAN", "place": "the second atomic layer of Si", "sort": "in place of Si", "height_over_the_boundary_A": -2.1, "neighbours": "4 Si at 2.52 to 2.54 Å", "replaces_atom": 77, "counts_as_the_interface": true, "energy_eV": {"r2SCAN": 0.8}, "electron_barrier_shift_eV": {"r2SCAN": 0.06}}, {"relaxed_in": "r2SCAN", "place": "the first atomic layer of Si", "sort": "in place of Si", "height_over_the_boundary_A": -1.2, "neighbours": "4 Si at 2.51 to 2.53 Å", "replaces_atom": 78, "counts_as_the_interface": true, "energy_eV": {"r2SCAN": 0.71}, "electron_barrier_shift_eV": {"r2SCAN": -0.05}}, {"relaxed_in": "r2SCAN", "place": "the first atomic layer of NiSi₂", "sort": "in place of Si", "height_over_the_boundary_A": 0.9, "neighbours": "4 Si at 2.49 to 2.83 Å and 3 Ni at 2.59 to 2.60 Å", "replaces_atom": 79, "counts_as_the_interface": true, "energy_eV": {"r2SCAN": 0.0, "HSE06": 0.0}, "electron_barrier_shift_eV": {"r2SCAN": 0.03, "HSE06": 0.07}}, {"relaxed_in": "r2SCAN", "place": "the third atomic layer of NiSi₂", "sort": "in place of Si", "height_over_the_boundary_A": 2.6, "neighbours": "4 Ni at 2.43 to 2.57 Å and 6 Si at 2.72 to 2.82 Å", "replaces_atom": 82, "counts_as_the_interface": true, "energy_eV": {"r2SCAN": 0.59}, "electron_barrier_shift_eV": {"r2SCAN": 0.01}}, {"relaxed_in": "r2SCAN", "place": "the interior of NiSi₂", "sort": "in place of Si", "height_over_the_boundary_A": 7.3, "neighbours": "4 Ni at 2.48 to 2.49 Å and 6 Si at 2.75 to 2.77 Å", "replaces_atom": 105, "counts_as_the_interface": false, "energy_eV": {"r2SCAN": 0.13}}, {"relaxed_in": "r2SCAN", "place": "the interior of NiSi₂", "sort": "in place of Si", "height_over_the_boundary_A": 8.8, "neighbours": "4 Ni at 2.47 to 2.48 Å and 6 Si at 2.74 to 2.77 Å", "replaces_atom": 109, "counts_as_the_interface": false, "energy_eV": {"r2SCAN": 0.1, "HSE06": 0.0}}], "change_in_an_electrons_potential_energy": {"about": "In r²SCAN, with the dopant on that lowest site: the median over the other atoms in slices of 4 Å, against the deep atoms of Si.", "height_over_the_boundary_A": [-30, -27, -22, -17, -14, -10, -6, -2, 2, 6, 10, 14], "eV": [0.0, 0.0, 0.0, 0.0, 0.0, 0.01, -0.01, -0.01, 0.14, 0.0, -0.03, -0.03]}, "structures": {"about": "Cartesian positions in Å, both relaxed in r²SCAN. The doped one has the lowest site at the interface, and began from PET-MAD's relaxed structure. Atoms count from 1.", "cell": [[7.6993, 0.0, 0.0], [-3.8496, 6.6678, 0.0], [0.0, 0.0, 59.7085]], "boundary_z": 38.21, "held_atoms": [1, 2, 8, 9, 15, 16, 22, 23, 29, 30, 31, 32, 111, 113, 114, 121, 123, 124, 131, 133, 134, 141, 143, 144], "clean": ["Si 3.845 2.228 7.995", "Si 5.770 3.340 8.754", "Si -1.931 3.341 11.108", "Si -0.007 4.453 11.895", "Si -0.009 4.453 14.251", "Si 1.916 5.565 15.037", "Si 1.914 5.565 17.394", "Si 1.922 5.563 7.995", "Si -0.003 0.006 8.755", "Si 7.693 0.007 11.109", "Si 1.918 1.119 11.895", "Si 1.916 1.119 14.252", "Si 3.841 2.231 15.037", "Si 3.839 2.231 17.394", "Si -0.003 2.229 7.996", "Si 1.921 3.341 8.756", "Si 1.919 3.341 11.110", "Si 3.843 4.453 11.896", "Si 3.841 4.453 14.252", "Si -1.934 5.565 15.037", "Si -1.935 5.565 17.394", "Si -1.929 5.562 7.995", "Si 3.846 0.006 8.754", "Si 3.843 0.007 11.109", "Si 5.767 1.119 11.895", "Si 5.766 1.119 14.251", "Si -0.009 2.231 15.037", "Si -0.011 2.231 17.394", "H 3.842 2.230 6.500", "H 1.920 5.561 6.500", "H 0.000 2.229 6.501", "H -1.929 5.562 6.500", "Si 7.688 0.009 18.180", "Si 7.686 0.010 20.537", "Si 1.911 1.121 21.322", "Si 1.910 1.122 23.679", "Si 3.834 2.234 24.465", "Si 3.832 2.234 26.822", "Si 5.756 3.346 27.607", "Si 5.755 3.346 29.964", "Si -0.020 4.458 30.750", "Si -0.023 4.459 33.107", "Si 1.902 5.571 33.892", "Si 5.763 3.343 18.180", "Si -1.938 3.343 20.537", "Si -0.013 4.455 21.322", "Si -0.015 4.456 23.679", "Si 1.909 5.567 24.465", "Si 1.907 5.568 26.822", "Si 7.681 0.012 27.607", "Si 7.680 0.012 29.964", "Si 1.905 1.124 30.750", "Si 1.902 1.125 33.107", "Si 3.826 2.237 33.892", "Si 3.839 0.009 18.180", "Si 3.837 0.010 20.537", "Si 5.761 1.121 21.322", "Si 5.759 1.122 23.679", "Si -0.016 2.233 24.465", "Si -0.018 2.234 26.822", "Si 1.907 3.346 27.607", "Si 1.905 3.346 29.964", "Si 3.829 4.458 30.750", "Si 3.827 4.459 33.107", "Si -1.948 5.571 33.892", "Si 1.914 3.343 18.180", "Si 1.912 3.344 20.536", "Si 3.836 4.455 21.322", "Si 3.834 4.456 23.679", "Si -1.941 5.567 24.465", "Si -1.943 5.568 26.822", "Si 3.831 0.012 27.607", "Si 3.830 0.012 29.964", "Si 5.754 1.124 30.750", "Si 5.752 1.125 33.107", "Si -0.023 2.237 33.892", "Si 1.907 5.567 36.251", "Si 7.682 0.010 37.032", "Si 7.652 0.027 39.392", "Ni 1.877 5.584 40.234", "Si 1.863 5.592 42.462", "Si 1.875 1.140 40.777", "Ni -0.063 4.481 43.215", "Si 3.831 2.233 36.251", "Si 5.757 3.344 37.032", "Si 5.728 3.361 39.393", "Ni 3.802 2.250 40.234", "Si 3.788 2.258 42.462", "Si -0.050 4.474 40.777", "Ni 1.862 1.147 43.215", "Si -1.943 5.567 36.251", "Si 3.832 0.010 37.032", "Si 3.803 0.027 39.393", "Ni -1.973 5.584 40.235", "Si -1.987 5.591 42.462", "Si 5.725 1.140 40.777", "Ni 3.787 4.481 43.215", "Si -0.018 2.233 36.251", "Si 1.907 3.344 37.032", "Si 1.878 3.361 39.392", "Ni -0.048 2.250 40.234", "Si -0.062 2.258 42.462", "Si 3.800 4.474 40.777", "Ni 5.712 1.147 43.215", "Si 5.732 1.135 45.525", "Si 1.866 3.367 43.935", "Ni 3.811 0.021 46.274", "Si 3.834 0.008 48.603", "Si -0.035 2.242 47.041", "Ni -1.935 5.562 49.360", "Si -1.929 5.558 51.691", "Si 5.766 1.115 50.157", "Ni 3.845 4.446 52.450", "Si 3.846 0.001 53.209", "Si 3.808 4.469 45.525", "Si 3.790 0.034 43.935", "Ni 1.886 3.355 46.274", "Si 1.909 3.342 48.603", "Si -1.960 5.576 47.041", "Ni -0.011 2.228 49.360", "Si -0.004 2.224 51.691", "Si 3.842 4.449 50.157", "Ni 5.770 1.112 52.450", "Si 1.921 3.335 53.209", "Si 1.883 1.135 45.525", "Si 5.715 3.368 43.935", "Ni 7.661 0.022 46.274", "Si 7.684 0.008 48.603", "Si 3.814 2.242 47.041", "Ni 1.914 5.561 49.360", "Si 1.920 5.558 51.691", "Si 1.917 1.115 50.157", "Ni -0.004 4.446 52.450", "Si 7.695 0.001 53.209", "Si -0.042 4.468 45.525", "Si 7.640 0.033 43.935", "Ni 5.736 3.355 46.274", "Si 5.759 3.342 48.603", "Si 1.890 5.576 47.041", "Ni 3.839 2.228 49.360", "Si 3.845 2.224 51.691", "Si -0.008 4.449 50.157", "Ni 1.921 1.112 52.450", "Si 5.771 3.335 53.209"], "doped": ["Si 3.845 2.228 7.770", "Si 5.770 3.340 8.529", "Si -1.931 3.341 10.885", "Si -0.007 4.453 11.673", "Si -0.010 4.454 14.030", "Si 1.914 5.566 14.818", "Si 1.912 5.567 17.176", "Si 1.922 5.563 7.770", "Si -0.003 0.006 8.530", "Si 7.693 0.007 10.886", "Si 1.918 1.119 11.674", "Si 1.915 1.120 14.031", "Si 3.839 2.232 14.819", "Si 3.837 2.233 17.178", "Si -0.003 2.229 7.771", "Si 1.921 3.341 8.531", "Si 1.918 3.342 10.886", "Si 3.843 4.453 11.674", "Si 3.840 4.454 14.032", "Si -1.935 5.566 14.818", "Si -1.937 5.567 17.176", "Si -1.929 5.562 7.770", "Si 3.846 0.006 8.529", "Si 3.843 0.008 10.885", "Si 5.767 1.119 11.673", "Si 5.765 1.120 14.031", "Si -0.010 2.232 14.818", "Si -0.013 2.234 17.176", "H 3.842 2.230 6.275", "H 1.920 5.561 6.276", "H 0.000 2.229 6.276", "H -1.929 5.562 6.275", "Si 7.686 0.011 17.962", "Si 7.683 0.012 20.319", "Si 1.907 1.123 21.108", "Si 1.904 1.124 23.466", "Si 3.830 2.237 24.245", "Si 3.827 2.238 26.599", "Si 5.746 3.347 27.396", "Si 5.740 3.346 29.753", "Si -0.026 4.462 30.495", "Si -0.029 4.464 32.833", "Si 1.866 5.560 33.674", "Si 5.761 3.345 17.965", "Si -1.940 3.346 20.323", "Si -0.017 4.458 21.113", "Si -0.019 4.459 23.473", "Si 1.906 5.571 24.259", "Si 1.904 5.573 26.619", "Si 7.676 0.016 27.416", "Si 7.674 0.017 29.780", "Si 1.902 1.131 30.563", "Si 1.900 1.133 32.929", "Si 3.819 2.243 33.744", "Si 3.836 0.011 17.965", "Si 3.834 0.012 20.323", "Si 5.759 1.123 21.108", "Si 5.757 1.124 23.466", "Si -0.020 2.235 24.259", "Si -0.022 2.236 26.619", "Si 1.907 3.346 27.396", "Si 1.908 3.346 29.753", "Si 3.824 4.459 30.563", "Si 3.820 4.459 32.929", "Si -1.926 5.560 33.673", "Si 1.911 3.345 17.965", "Si 1.908 3.346 20.323", "Si 3.833 4.459 21.108", "Si 3.830 4.461 23.466", "Si -1.946 5.571 24.259", "Si -1.949 5.573 26.619", "Si 3.826 0.022 27.396", "Si 3.824 0.026 29.753", "Si 5.744 1.131 30.563", "Si 5.739 1.133 32.929", "Si -0.031 2.274 33.674", "Si 1.851 5.546 36.031", "Si 7.677 0.014 36.528", "In 7.641 0.035 39.020", "Ni 1.815 5.553 40.241", "Si 1.865 5.590 42.450", "Si 1.888 1.145 40.746", "Ni -0.067 4.484 43.236", "Si 3.823 2.240 36.124", "Si 5.748 3.352 36.919", "Si 5.737 3.370 39.320", "Ni 3.797 2.254 40.163", "Si 3.795 2.255 42.402", "Si -0.053 4.477 40.802", "Ni 1.873 1.153 43.203", "Si -1.900 5.544 36.030", "Si 3.824 0.016 36.919", "Si 3.800 0.016 39.320", "Ni -1.917 5.553 40.237", "Si -1.987 5.592 42.447", "Si 5.705 1.153 40.747", "Ni 3.787 4.470 43.203", "Si -0.028 2.293 36.031", "Si 1.896 3.351 36.917", "Si 1.866 3.368 39.316", "Ni -0.051 2.322 40.241", "Si -0.058 2.258 42.450", "Si 3.802 4.462 40.746", "Ni 5.704 1.153 43.204", "Si 5.731 1.137 45.510", "Si 1.869 3.366 43.929", "Ni 3.814 0.025 46.277", "Si 3.833 0.011 48.605", "Si -0.036 2.240 47.035", "Ni -1.934 5.561 49.357", "Si -1.929 5.558 51.691", "Si 5.766 1.115 50.155", "Ni 3.845 4.446 52.450", "Si 3.846 0.001 53.209", "Si 3.810 4.461 45.511", "Si 3.789 0.041 43.931", "Ni 1.888 3.355 46.273", "Si 1.908 3.343 48.604", "Si -1.961 5.577 47.035", "Ni -0.010 2.224 49.356", "Si -0.004 2.224 51.691", "Si 3.843 4.450 50.155", "Ni 5.770 1.112 52.450", "Si 1.921 3.335 53.209", "Si 1.891 1.137 45.511", "Si 5.709 3.367 43.931", "Ni 7.665 0.020 46.253", "Si 7.686 0.007 48.593", "Si 3.813 2.244 47.042", "Ni 1.917 5.563 49.356", "Si 1.920 5.558 51.691", "Si 1.917 1.113 50.155", "Ni -0.004 4.446 52.450", "Si 7.695 0.001 53.209", "Si -0.045 4.471 45.529", "Si 7.640 0.034 43.909", "Ni 5.735 3.352 46.277", "Si 5.756 3.341 48.605", "Si 1.891 5.578 47.035", "Ni 3.837 2.229 49.362", "Si 3.845 2.224 51.691", "Si -0.006 4.448 50.153", "Ni 1.921 1.112 52.450", "Si 5.771 3.335 53.209"]}, "notes_on_the_results": {"warnings": ["On some of the other sites r²SCAN's Fermi level reaches a band edge, which limits their shifts."]}, "run_times": ["r²SCAN relaxation in our DFT code, 18 runs (144 atoms): 118 to 320 s each on 16 vCPUs (AMD EPYC).", "search of the dopant's sites with the learned potential PET-MAD (144 atoms): 442 s on 16 vCPUs (Intel Xeon).", "r²SCAN single point in our DFT code, 23 runs (144 atoms): 74 to 541 s each on 16 vCPUs (AMD EPYC).", "HSE06 single point in our DFT code, 10 runs (144 atoms): 216 to 692 s each on 32 vCPUs (AMD EPYC).", "r²SCAN relaxation in our DFT code, 4 runs (576 atoms): 528 to 759 s each on 60 vCPUs (AMD EPYC, Intel Xeon).", "r²SCAN single point in our DFT code, 4 runs (576 atoms): 750 to 1,083 s each on 60 vCPUs (AMD EPYC, Intel Xeon).", "r²SCAN band edges of a bulk crystal in our DFT code, 2 runs (2 atoms): 5 s each on 16 vCPUs (AMD EPYC).", "HSE06 band edges of a bulk crystal in our DFT code (2 atoms): 7 s on 16 vCPUs (AMD EPYC)."]}